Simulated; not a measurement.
{"formula": "ScZr2Cu3", "space_group": "Cmmm", "property": "plasma frequency and Fermi velocity", "method": {"name": "r²SCAN", "program": "The DFT code and BoltzTraP2 26.3.1", "known_error": "In our tests on 28 metals, its plasma frequencies missed the measured ones by 13% in the median and were mostly too high, most of all in the magnets Fe and FeSn, at 1.7 and 2.6 times the measured."}, "notes": ["BoltzTraP2 interpolated the bands from 3210 irreducible k-points. The sums over the Fermi surface are at 300 K, without spin–orbit coupling. The plasma frequency is Drude's, unscreened. All electrons are taken to have one mean free path λ, which isn't calculated. Correlations that make electrons heavier are left out.", "These are the figures of the magnetic order that is given, and can change much with that order.", "The remaining notes are on the crystal's structure and ground state.", "r²SCAN can give a metal moments that are too large, or that the real one lacks, and can choose the wrong order."], "caution": "The crystal's structure or ground state is in some doubt; see the notes after the results.", "values": {"plasma_frequency_eV": 3.61, "rms_fermi_velocity_1e5_m_per_s": 3.48, "resistivity_times_mean_free_path_1e-16_ohm_m2": 14.6, "lowest_plasma_frequency_eV": 3.25, "highest_plasma_frequency_eV": 3.82, "resistivity_times_mean_free_path_along_best_axis_1e-16_ohm_m2": 12.9, "resistivity_times_mean_free_path_along_worst_axis_1e-16_ohm_m2": 17.4, "spin_polarisation_of_current_percent": -31}, "structure": {"cell": {"a": 4.589, "b": 13.754, "c": 6.537}, "sites": [["Sc", "4i", 0, 0.332, 0], ["Zr", "2a", 0, 0, 0], ["Zr", "2d", 0, 0, 0.5], ["Zr", "4j", 0, 0.3361, 0.5], ["Cu", "4l", 0, 0.5, 0.2299], ["Cu", "8n", 0, 0.1689, 0.2441]], "relaxed_in": "r²SCAN", "starting_structure": "a calculated one from the Alexandria database"}, "ground_state": {"method": "r²SCAN", "program": "dft", "energy_above_hull_meV_per_atom": 42, "magnetic_order": "ferromagnetic", "kind_of_order_is_decided_in_this_method": false}, "notes_on_the_results": {"notes": ["The plasma frequency is 3.82 eV along a, 3.74 along b and 3.25 along c, with a root mean square of 3.61.", "The resistivity times λ is 12.9 × 10⁻¹⁶ Ω m² along a, 14.3 along b and 17.4 along c, with a harmonic mean of 14.6.", "The mean plasma frequency is 2.13 eV for the majority spin and 2.92 eV for the minority spin, which add in squares. In these sums the two spins have 0.44 and 0.27 states per eV and atom, with root-mean-square velocities of 2.61 and 4.55 × 10⁵ m/s. With one relaxation time, the current's spin polarisation is 31%, in favour of the minority spin.", "The remaining notes are on the crystal's structure and ground state.", "The magnetic order is undecided, since the lowest states are too close to rank with confidence."]}, "run_times": {"this_property": ["r²SCAN single point with band energies, 19 runs (12 atoms, 432 k-points, spin-polarised): from 33 s (bands at 401 k-points) to 71 s (bands at 320 k-points) on 16 vCPUs, summing to 17 min.", "BoltzTraP2, band interpolation and Boltzmann transport, 4 runs (12 atoms): from 7 s (20 bands, 430 irreducible k-points) to 20 s (20 bands, 1,134 irreducible k-points) on 4 vCPUs (AMD EPYC), summing to 47 s.", "BoltzTraP2, band interpolation and Boltzmann transport (12 atoms, 20 bands, 3,210 irreducible k-points): 47 s on 32 vCPUs (AMD EPYC).", "Together these used 5.0 vCPU-hours."]}}